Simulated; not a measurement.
{"formula": "SrAg3In3", "space_group": "Pmmn", "property": "relaxed structure and formation energy", "method": {"name": "r²SCAN", "program": "dft", "known_error": "On alloys and other crystals with few anions or none in our tests, it missed measured formation enthalpies by 0.05 eV per atom and volumes by 1.5% on average. Its competing phases and elements may have used any of our builds. Put on one zero, their energies agreed within 0.13 meV per atom in nine of ten, but about one magnetic run in fifty ended in another state."}, "notes": ["A learned potential took the relaxation's first steps, and DFT finished it. No distortion of lower symmetry was looked for, except any that an order of spins or orbitals brings, so the crystal may be unstable against one.", "The hull is built from a list of measured and predicted phases of these elements, in the same method. Most of those were relaxed by a learned potential and then loosely by DFT, which in a few left the potential's cell as it was.", "In our tests the cohesive energies of 22 transition metals missed by 0.4 eV per atom on average, and a compound carries its elements' errors in proportion.", "The states at the Fermi level are averaged over about 0.1 eV.", "A label such as Ag1 counts that element's sites, in the structure's order.", "The formation energy is relative to fcc Sr (ferromagnetic in r²SCAN, unlike the real metal; the moments lower that metal by about 8 meV per Sr atom), fcc Ag and tetragonal In.", "Our list of phases has no other structure of this formula, so none was compared."], "values": {"formation_energy_eV_per_atom": -0.287, "energy_above_hull_meV_per_atom": 12, "cohesive_energy_eV_per_atom": 2.8, "band_gap_eV": 0.0, "states_at_fermi_level_per_eV_per_atom": 0.32, "unenhanced_sommerfeld_coefficient_mJ_per_K2_per_mol_of_atoms": 0.76, "density_g_per_cm3": 7.54, "volume_Å3_per_atom": 23.78, "magnetic_order": "none", "dimensions_of_bonding": 3, "is_polar": false, "nearest_neighbours_Å": {"Ag–In": 2.78, "Sr–Ag": 3.43}, "neighbours": {"Sr": "8 Ag (2 at 3.43, 4 at 3.53 and 2 at 3.67 Å) and 10 In at 3.56 to 4.13 Å", "Ag1": "7 In (2 at 2.82, 4 at 2.85 and 1 at 2.95 Å) and 2 Sr at 3.67 Å", "Ag2": "4 In (1 at 2.78, 2 at 2.91 and 1 at 2.92 Å), 3 Ag (2 at 2.81 and 1 at 3.38 Å) and 3 Sr (1 at 3.43 and 2 at 3.53 Å)", "In1": "7 Ag (4 at 2.91, 2 at 2.92 and 1 at 2.95 Å), 4 In at 3.63 Å and 4 Sr (2 at 4.02 and 2 at 4.13 Å)", "In2": "4 Ag (1 at 2.78, 1 at 2.82 and 2 at 2.85 Å), 5 In (1 at 3.04, 2 at 3.29 and 2 at 3.63 Å) and 3 Sr (2 at 3.56 and 1 at 3.77 Å)"}, "lowest_mixture_of_other_formulas": [{"formula": "SrAgIn3", "space_group": "I4mm", "share_of_atoms": 0.476, "formation_energy_eV_per_atom": -0.415, "structure_is_by_analogy": true}, {"formula": "Ag7In", "space_group": "Fm-3m", "share_of_atoms": 0.381, "formation_energy_eV_per_atom": -0.032, "structure_is_from": "Alexandria"}, {"formula": "SrIn2", "space_group": "P6_3/mmc", "share_of_atoms": 0.143, "formation_energy_eV_per_atom": -0.621, "structure_is_from": "the Materials Project"}], "energy_above_that_mixture_meV_per_atom": 12}, "structure": {"origin_choice": 2, "cell": {"a": 4.664, "b": 7.763, "c": 9.196}, "sites": [["Sr", "2a", 0.25, 0.25, 0.2427], ["Ag", "2b", 0.25, 0.75, 0.4495], ["Ag", "4e", 0.25, 0.0322, 0.9187], ["In", "2b", 0.25, 0.75, 0.1284], ["In", "4e", 0.25, 0.0542, 0.6174]], "relaxed_in": "r²SCAN", "before_relaxation": {"source": "a calculated one from the Open Quantum Materials Database", "space_group": "Pmmn", "origin_choice": 2, "cell": {"a": 4.685, "b": 7.841, "c": 9.28}, "sites": [["Sr", "2a", 0.25, 0.25, 0.2428], ["Ag", "2b", 0.25, 0.75, 0.4528], ["Ag", "4e", 0.25, 0.0276, 0.9177], ["In", "2b", 0.25, 0.75, 0.1323], ["In", "4e", 0.25, 0.0538, 0.6184]]}}, "notes_on_the_results": {"notes": ["The relaxed crystal is itself among the listed phases, one built by analogy with a form of SrAu₃In₃.", "No lower state came from starting with parallel spins."]}, "run_times": {"relaxation_and_ground_state": ["The learned potential PET-MAD, first guess at the structure, which DFT may not use (14 atoms): 15 s on 4 vCPUs (AMD EPYC).", "r²SCAN single point, 2 runs (14 atoms): 20 s (108 k-points, light settings) and 26 s (45 k-points, spin-polarised) on 4 vCPUs (AMD EPYC).", "r²SCAN single point, 3 runs (14 atoms): from 13 s to 14 s (both of those: 108 k-points, spin-polarised, light settings) on 16 vCPUs (AMD EPYC), summing to 41 s.", "r²SCAN relaxation, 2 runs (14 atoms): 16 s (108 k-points, 5 steps) and 18 s (280 k-points, 3 steps) on 16 vCPUs (AMD EPYC).", "r²SCAN single point with band energies (14 atoms, 144 k-points, bands at 137 k-points): 31 s on 16 vCPUs (AMD EPYC).", "Together these used 32 vCPU-minutes."]}}